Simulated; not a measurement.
{"formula": "WMoSe4", "space_group": "P-6m2", "property": "surface energy and band edges", "of": {"face": "(0 0 0 1)", "terminations": ["Se, with Mo at 1.66 Å beneath it as cut", "Se, with W at 1.66 Å beneath it as cut"]}, "method": {"name": "r²SCAN+rVV10 on a slab, with HSE06 for the band edges that are marked so", "program": "dft", "known_error": "In our tests on ten faces, ionisation energies were on average 0.4 eV off in HSE06 and 0.8 in r²SCAN, and up to 1.1 and 1.7 too low (MgO), and seven faces' affinities 0.3 and 0.4 eV off on average, and up to 0.9 and 1.2; the surface energy is untested."}, "notes": ["Layers, chains or molecules can stay where they began, with forces under the limit, so the outer atoms' moves are unsure.", "The cut breaks no bond between nearest neighbours.", "The slab's two sides differ, so its energy and stress are their means, and any pair of numbers is in the order of the terminations.", "The slab is bare and stoichiometric. A learned potential (PET-OMat) chose its cut, and r²SCAN+rVV10 relaxed it from the crystal's own positions, with its middle held. A reconstruction may have been missed.", "The values leave out spin–orbit coupling."], "caution": "The crystal's structure or ground state is in some doubt; see the notes after the results.", "structure": {"cell": {"a": 3.302, "c": 13.122}, "sites": [["W", "1a", 0, 0, 0], ["Mo", "1d", "1/3", "2/3", 0.5], ["Se", "2g", 0, 0, 0.3736], ["Se", "2h", "1/3", "2/3", 0.1269]], "relaxed_in": "r²SCAN+rVV10", "starting_structure": "a calculated one from the Alexandria database", "slab": {"atoms": 12, "thickness_A": 26.2, "surface_cell": {"a": 3.3, "b": 3.3, "gamma": 120.0}}}, "values": {"mean_surface_energy_J_per_m2": 0.2, "cleavage_energy_meV_per_A2": 24.7, "ionisation_energy_eV": [5.13, 5.09], "electron_affinity_eV": [4.1, 4.06], "ionisation_energy_hse06_eV": [5.28, 5.25], "electron_affinity_hse06_eV": [3.86, 3.83], "mean_tensile_surface_stress_averaged_over_directions_N_per_m": 0.0, "outer_atoms_move_out_from_slab_middle_A": [{"Se": 0.0}, {"Se": 0.0}]}, "ground_state": {"method": "r²SCAN+rVV10", "program": "dft", "energy_above_hull_meV_per_atom": 1, "magnetic_order": "none"}, "notes_on_the_results": {"notes": ["The remaining notes are on the crystal's structure and ground state.", "At its size, the gap in r²SCAN+rVV10 is typically 20 to 40% too narrow, by our tests, and can be under half the real one."]}, "run_times": {"this_property": ["The learned potential PET-OMat, first guess at the structure, which DFT may not use (6 atoms): 8 s on 4 vCPUs (Intel Xeon).", "The learned potential PET-OMat, screening and relaxations of candidate slabs (at most 128 atoms, 14 faces): 2.3 min on 16 vCPUs (Intel Xeon).", "r²SCAN+rVV10 single point, 5 runs: from 7 s (6 atoms, 16 k-points, cell with vacuum) to 16 s (12 atoms, 49 k-points, cell with vacuum) on 4 vCPUs (AMD EPYC), summing to 54 s.", "r²SCAN+rVV10 relaxation in a fixed cell, 2 runs (25 k-points, cell with vacuum): 13 s (6 atoms, 4 steps) and 14 s (12 atoms, 2 steps) on 4 vCPUs (AMD EPYC).", "r²SCAN+rVV10 single point with band energies, 3 runs: from 9 s (6 atoms, 128 k-points, bands at 1 k-point) to 24 s (12 atoms, 49 k-points, bands at 19 k-points, cell with vacuum) on 4 vCPUs (AMD EPYC), summing to 42 s.", "HSE06 single point with band energies (6 atoms, 128 k-points, bands at 2 k-points): 22 s on 16 vCPUs (AMD EPYC).", "HSE06 single point (6 atoms, 16 k-points, cell with vacuum): 11 s on 16 vCPUs (AMD EPYC).", "Together these used 55 vCPU-minutes."]}}